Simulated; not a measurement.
{"formula": "YbMn2Si2", "space_group": "I4/mmm", "property": "vacancy", "of": {"defect": "Si vacancy", "charge": 0}, "method": {"name": "r²SCAN supercell, relaxed in a fixed cell", "program": "dft", "known_error": "In 25 pure metals the vacancy's energy was 0.3 eV from the measured one on average and up to 1.1 eV off; no alloy or metallic compound was checked, and of magnetic compounds only two oxides, whose O vacancies were 0.3 and 0.9 eV too high."}, "notes": ["It is in an antiferromagnetic supercell of 60 atoms that repeats every 10.4 Å.", "Without a U, a semilocal functional misjudges the 4f shell of Yb. So a vacancy that changes the number of 4f electrons may be 1 eV or more off, and in an oxide one that adds to them is probably too cheap.", "In the compound the chemical potential of Si is at most its element's, and wherever it is lower, the vacancy costs less by as much.", "The values leave out spin–orbit coupling.", "The remaining notes are on the crystal's structure and ground state.", "r²SCAN binds trivalent Yb too weakly, by about 0.6 eV for each Yb atom beyond its usual error, and divalent YbCl₂ by 0.4, in our tests against measurement. It also puts Yb's filled 4f levels too high, which narrows the gap of a compound of divalent Yb or closes it.", "r²SCAN can give a metal moments that are too large, or that the real one lacks, and can choose the wrong order.", "r²SCAN's large moments on Mn made several metals' volumes over 5% too large in our tests."], "caution": "The crystal's structure or ground state is in some doubt; see the notes after the results.", "structure": {"cell": {"a": 4.003, "c": 10.434}, "sites": [["Yb", "2a", 0, 0, 0], ["Mn", "4d", 0, 0.5, 0.25], ["Si", "4e", 0, 0, 0.3857]], "relaxed_in": "r²SCAN", "starting_structure": "a calculated one from the Materials Project"}, "values": {"formation_energy_with_its_atom_put_in_its_element_eV": 2.18, "the_same_with_no_atom_moved_eV": 2.32, "element_as": "Si (space group Fd-3m)", "change_of_net_moment_muB": 0.0}, "ground_state": {"method": "r²SCAN", "program": "dft", "energy_above_hull_meV_per_atom": 0, "magnetic_order": "antiferromagnetic"}, "notes_on_the_results": {"notes": ["Relaxing moves the nearest atoms: 1 Si by 0.10 Å inwards; 4 Mn by 0.08 Å inwards.", "A learned potential (PET-OMat) gave DFT its first guess, and found no other low minimum by pushing the atoms around this vacancy.", "The remaining notes are on the crystal's structure and ground state.", "Spin–orbit coupling takes the ground state's density of states at the Fermi level from 0.56 to 0.90 per eV per atom. So large a change may come from a sharp peak, and is then unreliable."]}, "run_times": {"this_property": ["The learned potential PET-OMat, relaxations of a supercell with a vacancy (59 atoms, 1 defect position): 23 s on 16 vCPUs (Intel Xeon).", "r²SCAN relaxation in a fixed cell, 2 runs (16 k-points, spin-polarised, 4 steps): 56 s (59 atoms) and 58 s (60 atoms) on 16 vCPUs (AMD EPYC).", "r²SCAN single point, 2 runs (5 atoms, spin-polarised): 7 s (192 k-points) and 16 s (1,728 k-points) on 4 vCPUs (AMD EPYC).", "r²SCAN single point, 2 runs (59 atoms, spin-polarised): 45 s (16 k-points) and 4.1 min (144 k-points) on 16 vCPUs (AMD EPYC).", "Together these used 1.9 vCPU-hours.", "Its runs, timed or not, include those on the perfect crystal, but not any shared ones behind its element's energy."]}}